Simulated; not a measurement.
{"formula": "Y3AgAl8", "space_group": "R3m", "property": "Bader charges", "method": {"name": "r²SCAN, with Bader's analysis of the density", "program": "our DFT code", "known_error": "In our tests on over 100 crystals, our DFT code's and VASP's mean charges of an element differed by 0.01 e in the median, and by about 0.3 e at most, in perchlorates, where our DFT code's match a calculation with all the electrons."}, "notes": ["Sites are numbered by element in the order of the structure's list, and are given only where an element's atoms differ by 0.05 e or more.", "A Bader charge is not an oxidation state: in a salt it's usually smaller, and in an alloy it also counts how the atoms share the space.", "Our own script averages the atoms' charges, and gives any maximum of the density on a bond between two like atoms of a non-metal or metalloid to those atoms.", "Electrons between the atoms, as in an electride, count as an atom's unless the density has a maximum there."], "values": {"mean_charges_e": {"Y": 1.42, "Ag": -0.46, "Al": -0.48}, "charges_of_unlike_sites_e": {"Y1": 1.48, "Y2": 1.37, "Y3": 1.41, "Al1": -0.51, "Al2": -0.44, "Al3": -0.45, "Al4": -0.51}, "mean_basin_volumes_Å3": {"Y": 16.9, "Ag": 22.8, "Al": 20.4}}, "structure": {"cell": {"a": 5.533, "c": 26.727}, "sites": [["Y", "3a", 0, 0, 0], ["Y", "3a", 0, 0, 0.1291], ["Y", "3a", 0, 0, 0.5092], ["Ag", "3a", 0, 0, 0.6424], ["Al", "3a", 0, 0, 0.3151], ["Al", "3a", 0, 0, 0.8155], ["Al", "9b", 0.1649, 0.8351, 0.3994], ["Al", "9b", 0.1678, 0.8322, 0.8982]], "relaxed_in": "r²SCAN", "starting_structure": "a calculated one from the Alexandria database"}, "ground_state": {"method": "r²SCAN", "program": "our DFT code", "energy_above_hull_meV_per_atom": 108, "magnetic_order": "none"}, "run_times": {"this_property": ["Our DFT code, r²SCAN single point with Bader charges (12 atoms, 392 k-points): 31 s on 4 vCPUs (Intel Xeon)."]}}